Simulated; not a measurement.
{"formula": "Ca3La4O9", "space_group": "R3", "property": "Seebeck coefficient against doping and temperature", "of": {"carriers": "electrons"}, "method": {"name": "Boltzmann equation at a constant relaxation time, on r²SCAN's bands with spin–orbit coupling", "program": "The DFT code and BoltzTraP2 26.3.1", "known_error": "In our only tests with gaps over 1 eV in r²SCAN, on three oxides and TiCoSb, whose gaps reach 2.2 eV, it fell short of all 14 measured coefficients, typically by a third. Our checks add no k-points between the lines that a note describes, so a value can occasionally be off by several times what they show, above all where many bands cross near an edge, as in a supercell."}, "notes": ["Each mass is that of one parabolic band with as many electrons and the same conductivity or Seebeck coefficient.", "The values without an axis are for grains of all orientations side by side.", "While one sign of carrier conducts, the coefficient depends on how the relaxation time changes with energy, and not on its length. The second set of values has scattering in proportion to the density of states, which in doped crystals missed measurements by more, nearly always falling short, and sometimes had the wrong sign.", "The highest power factor is sought among the dopings of 10¹⁷ to 10²¹ per cm³ that give the coefficient the carriers' own sign, and leave the Fermi level within 0.5 eV of the gap.", "Doping only moves the Fermi level in the static crystal's bands, which is crude at 10²¹ per cm³. Phonon drag and polarons are left out, and whether the crystal can be so doped or so heated isn't calculated.", "The remaining notes are on the crystal's structure and ground state.", "The gap in r²SCAN is typically 20 to 30% too narrow, by our tests."], "caution": "The crystal's structure or ground state is in some doubt; see the notes after the results.", "structure": {"cell": {"a": 6.029, "c": 26.612}, "sites": [["Ca", "3a", 0, 0, 0], ["Ca", "3a", 0, 0, 0.1808], ["Ca", "3a", 0, 0, 0.5635], ["La", "3a", 0, 0, 0.3064], ["La", "3a", 0, 0, 0.4365], ["La", "3a", 0, 0, 0.7376], ["La", "3a", 0, 0, 0.8722], ["O", "9b", 0.0229, 0.6668, 0.036], ["O", "9b", 0.0269, 0.3381, 0.9225], ["O", "9b", 0.0233, 0.6948, 0.4857]], "relaxed_in": "r²SCAN", "starting_structure": "a guess, made by putting other elements into a known structure and scaling its cell"}, "values": {"net_doping_per_cm3": [1e+18, 1e+19, 1e+20, 1e+21], "seebeck_coefficient_microvolt_per_K": {"300 K": [-446, -253, -92, -8], "600 K": [-538, -341, -158, -26], "900 K": [-595, -398, -207, -52]}, "seebeck_coefficient_with_scattering_by_density_of_states_microvolt_per_K": {"300 K": [-394, -203, -50, 41], "600 K": [-478, -282, -99, 48], "900 K": [-534, -336, -144, 24]}, "seebeck_coefficient_by_axis_microvolt_per_K": {"a": {"300 K": [-447, -254, -95, -19], "600 K": [-543, -346, -164, -36], "900 K": [-603, -405, -216, -61]}, "c": {"300 K": [-443, -250, -87, 51], "600 K": [-526, -329, -142, 21], "900 K": [-576, -378, -184, -15]}}, "conductivity_over_relaxation_time_1e18_per_ohm_m_s": {"300 K": [0.037, 0.37, 3.3, 13], "600 K": [0.031, 0.31, 2.8, 11], "900 K": [0.023, 0.22, 2.0, 9.3]}, "conductivity_over_relaxation_time_by_axis_1e18_per_ohm_m_s": {"a": {"300 K": [0.038, 0.38, 3.4, 17], "600 K": [0.033, 0.32, 2.9, 14], "900 K": [0.024, 0.24, 2.2, 11]}, "c": {"300 K": [0.035, 0.35, 3.0, 5.9], "600 K": [0.028, 0.28, 2.4, 6.1], "900 K": [0.019, 0.19, 1.6, 5.5]}}, "fermi_level_above_the_conduction_band_bottom_eV": {"300 K": [-0.07, 0.0, 0.1, 0.33], "600 K": [-0.2, -0.08, 0.07, 0.3], "900 K": [-0.37, -0.19, 0.01, 0.26]}, "conductivity_mass_in_electron_masses": {"300 K": [0.75, 0.76, 0.86, 2.2], "600 K": [0.9, 0.91, 1.0, 2.5], "900 K": [1.2, 1.3, 1.4, 3.0]}, "seebeck_mass_in_electron_masses": {"300 K": [0.69, 0.69, 0.71, null], "600 K": [0.7, 0.71, 0.71, 0.42], "900 K": [0.73, 0.73, 0.73, 0.59]}, "highest_power_factor_over_relaxation_time_1e10_W_per_m_K2_s": {"300 K": 3.1, "600 K": 6.9, "900 K": 8.9}, "doping_at_that_power_factor_per_cm3": {"300 K": 4e+19, "600 K": 9e+19, "900 K": 1e+20}, "seebeck_coefficient_at_that_power_factor_microvolt_per_K": {"300 K": -141, "600 K": -163, "900 K": -178}, "gap_of_these_bands_eV": 3.82}, "ground_state": {"method": "r²SCAN", "program": "dft", "energy_above_hull_meV_per_atom": 186, "magnetic_order": "none"}, "notes_on_the_results": {"notes": ["The bands have a gap of 3.82 eV, against a gap of 3.85 eV without spin–orbit coupling. r²SCAN puts empty f bands too low and filled ones too high, so these results would be unreliable if the narrow f bands of La lay near a band edge, which this calculation doesn't tell.", "Within 0.3 eV of their bottom, the conduction bands have minima at Γ (one valley).", "The sums count the calculated bands' states within 1.2 eV of the band edges, with BoltzTraP2's limit on the Fermi function's argument (fd._FD_XMAX) set to 60. For the second set, our script finds the mean squared velocity at each energy in bins of 0.005 meV, on up to eight randomly shifted k-meshes.", "BoltzTraP2 interpolated the bands from 217 k-points that symmetry leaves distinct, and misses further points near the edges by about 1 meV. The crystal's lattice planes lie up to 8.9 Å apart, so each k-point near a band edge was put on a line of 16 across the zone, at right angles to those planes. As a check, the sums were repeated with lines of half as many, and with a Fourier series that is smoother from one line to the next, each time with other random shifts. That changes the given tables of Seebeck coefficients and conductivities by 1% or less, with a coefficient's size taken as at least 86 μV/K and at most 500. A Seebeck mass is also null where the coefficient is under 10 μV/K in size.", "The remaining notes are on the crystal's structure and ground state.", "The crystal's relaxation moved far from the starting structure."]}, "run_times": {"this_property": ["r²SCAN+SOC single point with band energies, 2 runs (16 atoms, 32 k-points): 35 s (bands at 35 k-points) and 43 s (bands at 41 k-points) on 16 vCPUs (AMD EPYC).", "r²SCAN+SOC single point with band energies (16 atoms, 32 k-points, bands at 167 k-points): 2.3 min on 16 vCPUs (Intel Xeon).", "BoltzTraP2, band interpolation and Boltzmann transport, 3 runs (16 atoms, 36 bands): from 35 s (217 irreducible k-points) to 42 s (109 irreducible k-points) on 4 vCPUs (AMD EPYC), summing to 2.0 min.", "BoltzTraP2, band interpolation and search for valleys (16 atoms, 36 bands, 56 irreducible k-points): 3 s on 4 vCPUs (AMD EPYC).", "Together these used 65 vCPU-minutes."]}}